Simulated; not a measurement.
{"formula": "Rh2AgZn3", "space_group": "P4/mmm", "property": "relaxed structure and formation energy", "method": {"name": "r²SCAN", "program": "dft", "known_error": "On alloys and other crystals with few anions or none in our tests, it missed measured formation enthalpies by 0.05 eV per atom and volumes by 1.5% on average. Its competing phases and elements may have used any of our builds. Put on one zero, their energies agreed within 0.13 meV per atom in nine of ten, but about one magnetic run in fifty ended in another state."}, "notes": ["A learned potential took the relaxation's first steps, and DFT finished it. No distortion of lower symmetry was looked for, except any that an order of spins or orbitals brings, so the crystal may be unstable against one.", "The hull is built from a list of measured and predicted phases of these elements, in the same method. Most of those were relaxed by a learned potential and then loosely by DFT, which in a few left the potential's cell as it was.", "In our tests the cohesive energies of 22 transition metals missed by 0.4 eV per atom on average, and a compound carries its elements' errors in proportion.", "The states at the Fermi level are averaged over about 0.1 eV.", "A label such as Zn1 counts that element's sites, in the structure's order.", "The formation energy is relative to fcc Rh, fcc Ag and hcp Zn."], "values": {"formation_energy_eV_per_atom": -0.353, "energy_above_hull_meV_per_atom": 20, "cohesive_energy_eV_per_atom": 3.38, "band_gap_eV": 0.0, "states_at_fermi_level_per_eV_per_atom": 0.24, "unenhanced_sommerfeld_coefficient_mJ_per_K2_per_mol_of_atoms": 0.55, "density_g_per_cm3": 10.08, "volume_Å3_per_atom": 14.0, "magnetic_order": "none", "dimensions_of_bonding": 3, "is_polar": false, "nearest_neighbours_Å": {"Rh–Zn": 2.54, "Ag–Zn": 2.74}, "neighbours": {"Rh": "8 Zn (4 at 2.54 and 4 at 2.62 Å), 5 Rh (1 at 2.94 and 4 at 3.06 Å) and 1 Ag at 3.01 Å", "Ag": "8 Zn at 2.74 Å, 2 Rh at 3.01 Å and 4 Ag at 3.06 Å", "Zn1": "8 Rh at 2.62 Å and 6 Zn (2 at 2.80 and 4 at 3.06 Å)", "Zn2": "4 Rh at 2.54 Å, 4 Ag at 2.74 Å and 5 Zn (1 at 2.80 and 4 at 3.06 Å)"}, "lowest_mixture_of_other_formulas": [{"formula": "Rh3AgZn4", "space_group": "P4/mmm", "share_of_atoms": 0.667, "formation_energy_eV_per_atom": -0.398, "structure_is_by_analogy": true}, {"formula": "RhZn2", "space_group": "Cmcm", "share_of_atoms": 0.25, "formation_energy_eV_per_atom": -0.428, "structure_is_from": "Alexandria"}, {"formula": "Ag", "share_of_atoms": 0.083}], "energy_above_that_mixture_meV_per_atom": 19}, "structure": {"cell": {"a": 3.062, "c": 8.955}, "sites": [["Rh", "2g", 0, 0, 0.3356], ["Ag", "1a", 0, 0, 0], ["Zn", "1d", 0.5, 0.5, 0.5], ["Zn", "2h", 0.5, 0.5, 0.1868]], "relaxed_in": "r²SCAN", "before_relaxation": {"source": "a calculated one from the Alexandria database", "space_group": "P4/mmm", "cell": {"a": 3.101, "c": 9.079}, "sites": [["Rh", "2g", 0, 0, 0.3357], ["Ag", "1a", 0, 0, 0], ["Zn", "1d", 0.5, 0.5, 0.5], ["Zn", "2h", 0.5, 0.5, 0.1867]]}}, "notes_on_the_results": {"notes": ["The crystal lies 20 meV per atom above another structure of this formula, one from Alexandria in space group Cmmm. That structure has a formation energy of −0.373 eV per atom and 13.9 Å³ per atom, and is listed with 6 atoms in its primitive cell. On its own mesh of k-points, that structure's gap is zero in r²SCAN.", "No lower state came from starting with parallel spins."]}, "run_times": {"relaxation_and_ground_state": ["The learned potential PET-MAD, first guess at the structure, which DFT may not use (6 atoms): 27 s on 4 vCPUs (AMD EPYC).", "r²SCAN single point, 5 runs (6 atoms): from 8 s (384 k-points, light settings) to 13 s (1,014 k-points) on 4 vCPUs (Intel Xeon), summing to 53 s.", "r²SCAN relaxation (6 atoms, 432 k-points, 4 steps): 12 s on 4 vCPUs (Intel Xeon).", "r²SCAN relaxation (6 atoms, 1,014 k-points, 5 steps): 7 s on 16 vCPUs (Intel Xeon).", "r²SCAN single point with band energies (6 atoms, 486 k-points, bands at 234 k-points): 21 s on 4 vCPUs (Intel Xeon).", "Together these used 9.4 vCPU-minutes."]}}